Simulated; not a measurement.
{"formula": "Ti4NbRu3", "space_group": "Pmmm", "property": "orbital make-up of the electronic states", "method": {"name": "r²SCAN, with Löwdin's projections of the states", "program": "our DFT code", "known_error": "In our tests on 61 crystals, our DFT code and VASP agreed within 0.05 eV on a centre and 1 point on a share nine times in ten, but another choice of orbitals often changes a share by 10 to 60% of itself, and typically moves a centre by 0.1 eV, or by 0.3 for an early metal's d and 0.7 for a metal's p."}, "notes": ["Our DFT code projects the states on free atoms' orbitals, made orthogonal by Löwdin's method, and our own script averages over energy, so counts and shares are approximate.", "A shell's centre is the mean energy of the middle 80% of its filled states, over all its element's atoms, and its marks are the means around their 10% and 90% points. Its count includes its share of the bonds, so a formally empty shell has one too.", "Energies are from the Fermi level, and states are counted down to −12 eV, or −17 for Ti 3d and Nb 4d. A shell may have gaps between its marks, so its centre is a mean and needn't be a level. Weight in a distant band can pull a mark far out, and the centre too.", "Densities of states are of both spins, and are converged to about 5%, except beside narrow peaks and in dips. Those at the Fermi level are averaged over about 0.1 eV, so beside a steep edge they take in its tail.", "The rest of the states lies in shells that aren't named, such as most elements' outer s, or in no orbital, as between the atoms. Most metals' empty p shells aren't projected on, so their neighbours' counts and shares take in part of that weight."], "structure": {"cell": {"a": 3.076, "b": 4.406, "c": 8.883}, "sites": [["Ti", "1a", 0, 0, 0], ["Ti", "1c", 0, 0, 0.5], ["Ti", "2r", 0, 0.5, 0.2621], ["Nb", "1f", 0.5, 0.5, 0], ["Ru", "1h", 0.5, 0.5, 0.5], ["Ru", "2s", 0.5, 0, 0.2558]], "relaxed_in": "r²SCAN", "starting_structure": "a calculated one from the Alexandria database"}, "values": {"filled_shells": {"Ti 3d": {"electrons_per_atom": 2.8, "centre_eV": -2.02, "lower_mark_eV": -3.9, "upper_mark_eV": -0.4}, "Nb 4d": {"electrons_per_atom": 4.5, "centre_eV": -1.69, "lower_mark_eV": -3.6, "upper_mark_eV": -0.3}, "Ru 4d": {"electrons_per_atom": 7.4, "centre_eV": -2.63, "lower_mark_eV": -4.1, "upper_mark_eV": -1.2}}, "states_at_the_fermi_level_per_eV_per_atom": 0.72, "mean_states_per_eV_per_atom_in_ranges_from_the_fermi_level": {"−1.5 to 0 eV": 0.99, "−0.3 to 0 eV": 0.83, "0 to 0.3 eV": 0.63, "0 to 1.5 eV": 0.76}, "shares_at_the_fermi_level_percent": {"Ti 3d": 44, "Nb 4d": 25, "Ru 4d": 15, "the rest": 16}, "states_at_the_fermi_level_per_eV_per_atom_of_its_element": {"Ti 3d": 0.63, "Nb 4d": 1.45, "Ru 4d": 0.29}}, "ground_state": {"method": "r²SCAN", "program": "our DFT code", "energy_above_hull_meV_per_atom": 62, "magnetic_order": "none"}, "notes_on_the_results": {"notes": ["Within 1.5 eV of the Fermi level the density of states, per eV and atom and averaged over about 0.1 eV, is highest (2.06) at +1.40 eV. Within 1.5 eV of the Fermi level it is lowest (0.32) at +0.60 eV."]}, "run_times": {"this_property": ["Our DFT code, r²SCAN single point with density of states (8 atoms, 384 k-points, 2,520-point k-mesh for the density of states): 25 s on 16 vCPUs (AMD EPYC)."]}}